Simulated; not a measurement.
{"material": "amorphous SiO₂/largely crystalline HfO₂ with an oxide layer of U, at 10.9×10¹⁴ cations/cm²", "family": "thinner and thicker dipole layers between amorphous silica and largely crystalline hafnia", "design": {"dopant": "U", "codopant": null, "share": 50, "cations": 12}, "added_cations_1e14_per_cm2": {"U": 10.88}, "method": "Learned potentials made this structure. NEP89 quenched the two films, and PET-MAD relaxed them, and then, with every mass set to 25 u, melted the middle of the stack at 5000 K, held it at 3200 K for 4.5 ps, cooled it to 1400 K in 9 ps and then to 100 K, and relaxed it. r²SCAN at 500 eV (PAW, Γ point, dipole correction) then relaxed it for up to 12 steps, towards 0.12 eV/Å. Atoms tagged 0 stayed where the potentials put them, and those tagged 2 moved as one body. The undoped stacks' and crystalline oxides' values were calculated beforehand in the DFT code, with the same PAW files. A threshold shift is the vacuum step of a blank, which is the same stack with a layer of HfO₂, less this stack's. The blank's layer has as many cations as this one. What HSE06 adds to the blank is taken from a blank with eight. No cell was tested for whether bonds still join the silica to the hafnia.", "check_against_measurements": "At this dose the method failed its check. With La, Al and Y, mean shifts from the blank were 0.37 V off, where predicting no shift gives 0.29, though the three came out in the measured order. From the stack with no layer, which wasn't the check's zero, they were 0.20 V off. The measured values were interpolated or scaled from other doses, and the other elements and quantities are unchecked at this one. No measured shift was compared for U.", "limits": "There is no silicon channel, gate metal or fixed charge, and the layer was put at the interface by hand. The potentials have no explicit long-range electrostatics. PET-MAD's energies favour large dipoles more than r²SCAN's do, so it probably exaggerates differences between layers. The slab's free faces can set its gap. The melt's height is fixed by an assumed volume for each oxide, which the added thickness mostly repeats.", "note": "This is one small glass. Its step scatters from glass to glass by 0.6 to 1.2 V, depending on the layer, so only the mean of many is a prediction. A state's shares are as the DFT code divides it among the atoms, and another division would give other shares.", "zero_of_the_shifts": "The blank only adds HfO₂ to HfO₂, which should shift nothing, yet its vacuum step lies 0.41 ± 0.05 V from that of the stack with no layer, for an unknown cause. So the zero of these shifts is unsure by about that much, and those from the blank were mostly more negative than the measured ones. This layer's mean shift is negative from the blank and positive from the stack with no layer, so the calculation doesn't show which way it moves a threshold.", "threshold_shift_of_all_cells_V": {"mean": -0.301, "standard_error": 0.068, "cells": 117, "mean_from_the_stack_with_no_layer": 0.096}, "r2SCAN": {"vacuum_step_hafnia_less_silica_eV": -1.938, "slab_gap_eV": 2.021, "highest_filled_state_shares": {"O": 0.92, "Si": 0.0, "Hf": 0.04, "U": 0.04}, "lowest_empty_state_shares": {"O": 0.09, "Si": 0.0, "Hf": 0.0, "U": 0.9}, "threshold_shift_V": 0.082, "largest_force_left_eV_per_angstrom": 0.85, "dopants": {"U": {"effective_coordination_number": 4.12, "oxygen_bond_angstrom": 1.985, "share_of_its_oxygens_on_Si": 0.15, "share_of_its_oxygens_on_Hf": 0.37}}, "Si_O_Si_bridges": 43, "oxygens_on_one_Si": 10, "O_O_bonds": 0}, "structure_from_the_learned_potentials": {"cell_angstrom": [10.5, 10.5, 33.0], "elements": "O O Si O O Si O Si Si O O O Si O O O O O O O O O O Si O O O O O Si Si O Si Si O O O O Si O O O O Si Si O Si Si Si O O Si Si O Si O O O Si O O O Si O Si O O Si O O O Si O O Hf O O O Hf O Hf O O O O O O Hf O O Hf O O O O O Hf O Hf O Hf O Hf O Hf Hf O Hf Hf Hf O Hf O O Hf O O Hf O Hf O Hf O O O O O O O O Hf Hf O Hf O O O O Hf O Hf O O O O U O U O O O O O O O U O O U O U O O O O U O O O O O O U U O O U O O O O U O O O U O U O O O O", "tags": "101110010000011110111100011001100101111000100010100000101101001000011010121221211211122112111121122211222212222121212122112212211112111222211212111111111111111111111111111111111111111111111111", "positions_angstrom": [[6.366, 6.88, 11.029], [4.267, 9.809, 8.959], [1.948, 1.512, 11.712], [0.798, 2.57, 11.43], [8.019, 9.635, 18.054], [1.011, 0.326, 6.912], [6.202, 9.382, 7.039], [7.196, 0.168, 12.239], [4.406, 6.244, 7.381], [1.91, 1.123, 5.81], [3.037, 5.492, 7.771], [6.726, 3.792, 5.351], [10.164, 8.204, 6.799], [1.266, 6.626, 9.951], [0.063, 6.245, 14.458], [1.049, 0.4, 12.536], [8.386, 5.196, 19.388], [7.624, 4.59, 7.769], [2.447, 9.063, 10.661], [5.574, 0.407, 12.248], [3.289, 1.934, 12.568], [2.563, 1.052, 10.286], [8.337, 10.475, 8.029], [10.288, 6.881, 9.341], [7.386, 8.302, 9.078], [2.011, 4.11, 9.545], [7.578, 9.298, 11.41], [5.408, 3.419, 7.633], [9.9, 5.67, 8.335], [2.88, 8.71, 12.19], [4.329, 0.811, 13.176], [10.489, 1.35, 7.617], [3.357, 1.663, 6.337], [2.08, 5.368, 10.593], [8.288, 2.269, 6.698], [1.11, 5.007, 11.852], [3.658, 5.705, 10.932], [3.43, 6.391, 18.617], [7.61, 7.878, 10.599], [9.252, 4.658, 5.847], [2.946, 2.609, 7.618], [0.332, 9.541, 6.186], [6.711, 2.875, 14.12], [2.288, 4.052, 7.946], [7.985, 3.82, 6.379], [8.599, 2.178, 9.333], [7.971, 2.871, 10.629], [4.647, 9.438, 7.418], [2.77, 10.16, 9.506], [0.233, 6.815, 6.164], [1.908, 10.267, 8.136], [6.268, 4.406, 8.622], [8.918, 1.454, 7.936], [4.84, 5.424, 6.015], [0.001, 3.82, 12.055], [10.433, 8.205, 8.413], [4.226, 7.853, 12.166], [6.659, 3.751, 10.072], [7.622, 9.087, 7.693], [9.102, 7.134, 10.488], [4.16, 0.255, 6.565], [5.475, 5.844, 8.589], [2.533, 9.782, 20.044], [4.175, 7.852, 7.171], [10.364, 5.351, 6.802], [8.543, 8.26, 6.64], [1.026, 4.237, 6.945], [4.922, 6.459, 11.733], [9.063, 3.9, 11.266], [4.233, 2.712, 5.421], [7.691, 1.597, 11.592], [5.255, 3.833, 6.036], [2.07, 1.557, 15.196], [6.662, 0.735, 27.589], [6.694, 2.482, 23.569], [6.665, 4.234, 27.598], [1.411, 0.733, 27.589], [8.472, 5.67, 22.408], [2.706, 9.475, 27.22], [2.309, 1.619, 18.051], [6.876, 6.142, 23.499], [9.432, 2.483, 25.83], [3.394, 5.96, 21.907], [4.701, 1.041, 14.726], [7.997, 7.986, 23.387], [9.104, 7.735, 27.641], [6.71, 5.981, 25.637], [4.209, 4.11, 21.562], [8.994, 8.231, 15.457], [6.707, 9.484, 25.632], [4.203, 7.746, 22.297], [0.223, 0.753, 23.914], [5.95, 6.6, 21.773], [8.731, 0.179, 20.724], [6.711, 2.491, 25.635], [5.47, 7.703, 24.007], [1.878, 5.775, 23.553], [1.459, 5.979, 25.637], [2.709, 2.478, 27.223], [6.663, 7.736, 27.59], [6.747, 9.538, 23.548], [8.384, 7.726, 20.428], [7.958, 9.481, 27.215], [4.179, 9.477, 25.83], [0.045, 0.732, 26.115], [7.959, 2.481, 27.219], [9.311, 3.261, 16.226], [7.959, 5.982, 27.222], [2.708, 5.976, 27.224], [0.044, 7.732, 26.116], [3.852, 7.729, 27.647], [4.268, 0.778, 22.149], [3.857, 4.227, 27.649], [0.033, 9.005, 17.848], [5.293, 7.729, 26.119], [8.467, 3.094, 23.215], [4.181, 5.979, 25.836], [1.873, 2.208, 19.981], [1.411, 7.728, 27.592], [0.048, 4.232, 26.12], [2.774, 7.774, 23.711], [1.414, 9.416, 23.442], [9.103, 0.729, 27.64], [9.43, 9.483, 25.824], [0.689, 6.007, 21.999], [3.851, 0.724, 27.642], [1.461, 2.488, 25.636], [0.046, 9.084, 21.918], [0.541, 4.182, 24.036], [0.633, 2.256, 21.743], [6.784, 6.379, 19.86], [5.298, 4.231, 26.123], [0.235, 7.678, 24.014], [1.671, 2.508, 23.49], [2.753, 0.53, 23.443], [4.184, 2.481, 25.836], [1.457, 9.48, 25.633], [9.107, 4.23, 27.643], [5.293, 0.729, 26.117], [0.597, 3.632, 19.423], [9.287, 1.665, 22.162], [1.414, 4.231, 27.597], [5.367, 9.519, 22.069], [9.431, 5.982, 25.833], [6.488, 8.278, 16.422], [9.64, 7.281, 22.046], [5.282, 5.004, 15.779], [6.058, 6.52, 14.903], [1.114, 0.104, 19.983], [1.678, 7.056, 16.371], [4.678, 10.388, 17.413], [7.831, 0.619, 23.188], [2.71, 9.031, 21.512], [3.359, 9.977, 13.157], [7.779, 10.447, 13.716], [1.224, 10.004, 14.381], [2.686, 4.471, 17.061], [4.189, 7.511, 16.119], [6.859, 3.138, 15.859], [2.39, 9.642, 15.88], [4.819, 8.155, 17.767], [5.512, 4.729, 20.032], [7.144, 3.447, 17.682], [5.841, 4.364, 23.833], [9.593, 1.585, 18.438], [9.173, 3.465, 18.816], [5.944, 6.211, 18.003], [5.499, 2.419, 21.928], [3.245, 3.738, 19.789], [5.442, 0.761, 24.023], [10.157, 3.661, 13.616], [1.634, 8.268, 13.107], [9.545, 9.855, 19.231], [3.437, 1.084, 16.484], [4.796, 2.783, 17.023], [7.784, 5.171, 15.234], [10.029, 4.825, 15.379], [10.213, 5.468, 17.375], [3.592, 0.516, 20.209], [5.283, 5.655, 13.082], [6.737, 7.824, 13.881], [4.25, 4.612, 18.044], [5.592, 8.225, 19.525], [10.123, 0.147, 15.23], [8.584, 2.743, 20.598], [1.22, 6.988, 18.07], [0.523, 7.135, 19.738], [8.06, 9.743, 15.729], [2.731, 8.801, 18.791], [7.302, 0.919, 16.179], [3.001, 2.423, 21.783], [3.041, 4.095, 23.521]]}, "structure_after_r2SCAN": {"cell_angstrom": [10.5, 10.5, 33.0], "elements": "O O Si O O Si O Si Si O O O Si O O O O O O O O O O Si O O O O O Si Si O Si Si O O O O Si O O O O Si Si O Si Si Si O O Si Si O Si O O O Si O O O Si O Si O O Si O O O Si O O Hf O O O Hf O Hf O O O O O O Hf O O Hf O O O O O Hf O Hf O Hf O Hf O Hf Hf O Hf Hf Hf O Hf O O Hf O O Hf O Hf O Hf O O O O O O O O Hf Hf O Hf O O O O Hf O Hf O O O O U O U O O O O O O O U O O U O U O O O O U O O O O O O U U O O U O O O O U O O O U O U O O O O", "tags": "101110010000011110111100011001100101111000100010100000101101001000011010121221211211122112111121122211222212222121212122112212211112111222211212111111111111111111111111111111111111111111111111", "positions_angstrom": [[6.345, 6.9, 11.034], [4.267, 9.809, 8.959], [1.901, 1.482, 11.705], [0.75, 2.513, 11.333], [8.465, 9.748, 17.79], [1.011, 0.326, 6.912], [6.202, 9.382, 7.039], [7.133, 0.184, 12.162], [4.406, 6.244, 7.381], [1.91, 1.123, 5.81], [3.037, 5.492, 7.771], [6.726, 3.792, 5.351], [10.164, 8.204, 6.799], [1.252, 6.609, 9.977], [0.106, 6.019, 14.557], [0.997, 0.397, 12.572], [8.468, 5.042, 19.336], [7.624, 4.59, 7.769], [2.452, 9.011, 10.657], [5.513, 0.417, 12.188], [3.229, 1.957, 12.556], [2.557, 0.993, 10.314], [8.337, 10.475, 8.029], [10.288, 6.881, 9.341], [7.386, 8.302, 9.078], [2.027, 4.104, 9.55], [7.546, 9.311, 11.38], [5.408, 3.419, 7.633], [9.9, 5.67, 8.335], [2.873, 8.712, 12.197], [4.266, 0.82, 13.121], [10.489, 1.35, 7.617], [3.357, 1.663, 6.337], [2.078, 5.35, 10.602], [8.288, 2.269, 6.698], [1.102, 4.948, 11.852], [3.646, 5.71, 10.968], [3.619, 6.141, 18.722], [7.603, 7.874, 10.591], [9.252, 4.658, 5.847], [2.946, 2.609, 7.618], [0.332, 9.541, 6.186], [6.768, 2.799, 14.16], [2.288, 4.052, 7.946], [7.985, 3.82, 6.379], [8.599, 2.178, 9.333], [7.953, 2.878, 10.61], [4.647, 9.438, 7.418], [2.765, 10.126, 9.502], [0.233, 6.815, 6.164], [1.908, 10.267, 8.136], [6.268, 4.406, 8.622], [8.918, 1.454, 7.936], [4.84, 5.424, 6.015], [-0.006, 3.761, 12.004], [10.433, 8.205, 8.413], [4.208, 7.84, 12.233], [6.648, 3.758, 10.074], [7.622, 9.087, 7.693], [9.098, 7.137, 10.492], [4.16, 0.255, 6.565], [5.475, 5.844, 8.589], [2.716, 9.493, 20.003], [4.175, 7.852, 7.171], [10.364, 5.351, 6.802], [8.543, 8.26, 6.64], [1.026, 4.237, 6.945], [4.916, 6.466, 11.751], [9.039, 3.902, 11.27], [4.233, 2.712, 5.421], [7.653, 1.611, 11.573], [5.255, 3.833, 6.036], [2.078, 1.41, 15.178], [6.624, 0.403, 27.554], [6.622, 2.178, 23.548], [6.627, 3.903, 27.564], [1.373, 0.401, 27.554], [8.278, 5.457, 22.078], [2.668, 9.144, 27.185], [2.41, 1.4, 18.025], [6.822, 5.836, 23.424], [9.394, 2.151, 25.794], [3.328, 5.613, 21.929], [4.69, 1.033, 14.662], [7.973, 7.646, 23.341], [9.066, 7.403, 27.606], [6.672, 5.65, 25.602], [4.122, 3.734, 21.552], [9.56, 8.556, 14.967], [6.669, 9.153, 25.596], [4.129, 7.422, 22.317], [0.196, 0.405, 23.888], [5.85, 6.337, 21.742], [8.736, -0.033, 20.524], [6.673, 2.16, 25.6], [5.443, 7.365, 23.988], [1.848, 5.396, 23.536], [1.421, 5.647, 25.602], [2.671, 2.147, 27.188], [6.625, 7.404, 27.555], [6.736, 9.226, 23.513], [8.474, 7.574, 20.33], [7.92, 9.15, 27.18], [4.141, 9.146, 25.794], [0.007, 0.401, 26.08], [7.921, 2.149, 27.184], [9.356, 2.993, 16.276], [7.921, 5.65, 27.187], [2.67, 5.645, 27.189], [0.006, 7.4, 26.081], [3.814, 7.397, 27.612], [4.24, 0.446, 22.108], [3.819, 3.895, 27.614], [0.249, 8.603, 17.973], [5.255, 7.397, 26.084], [8.356, 2.86, 23.104], [4.143, 5.648, 25.801], [1.682, 2.008, 19.844], [1.372, 7.397, 27.557], [0.01, 3.9, 26.084], [2.695, 7.439, 23.708], [1.364, 9.125, 23.409], [9.065, 0.398, 27.605], [9.392, 9.151, 25.789], [0.544, 5.585, 22.059], [3.813, 0.392, 27.607], [1.423, 2.157, 25.601], [0.032, 8.806, 21.811], [0.509, 3.829, 24.013], [0.513, 1.954, 21.703], [6.855, 6.104, 19.94], [5.26, 3.9, 26.088], [0.148, 7.399, 23.932], [1.591, 2.122, 23.43], [2.721, 0.204, 23.424], [4.146, 2.15, 25.801], [1.419, 9.148, 25.598], [9.069, 3.898, 27.608], [5.255, 0.398, 26.082], [0.675, 3.767, 19.622], [9.134, 1.475, 21.97], [1.376, 3.9, 27.562], [5.332, 9.168, 22.094], [9.393, 5.65, 25.798], [6.854, 8.031, 16.423], [9.643, 6.981, 21.956], [5.446, 4.827, 15.784], [6.263, 6.343, 14.898], [1.303, -0.182, 19.973], [1.868, 6.784, 16.495], [4.693, 10.088, 17.266], [7.766, 0.328, 23.016], [2.736, 8.746, 21.492], [3.308, 9.991, 13.133], [7.728, 10.443, 13.646], [0.954, 9.871, 14.372], [2.723, 4.32, 17.203], [4.442, 7.385, 16.126], [6.901, 2.965, 15.914], [2.188, 9.496, 15.815], [5.068, 7.965, 17.786], [5.536, 4.416, 20.034], [7.232, 3.223, 17.741], [5.78, 4.06, 23.787], [10.294, 1.531, 18.8], [9.35, 3.361, 18.803], [6.088, 6.01, 18.068], [5.421, 2.109, 21.921], [3.246, 3.436, 19.753], [5.424, 0.432, 23.991], [10.212, 3.5, 13.572], [1.604, 8.276, 13.118], [9.771, 9.56, 19.256], [3.435, 0.846, 16.398], [4.828, 2.583, 17.022], [7.954, 5.015, 15.307], [10.133, 4.535, 15.395], [10.335, 5.142, 17.433], [3.859, 0.118, 20.15], [5.317, 5.664, 13.1], [7.043, 7.62, 13.882], [4.352, 4.342, 18.121], [5.851, 8.072, 19.505], [10.026, 0.43, 15.25], [8.488, 2.58, 20.422], [1.432, 6.606, 18.19], [0.689, 6.82, 19.856], [8.143, 9.699, 15.565], [2.901, 8.492, 18.766], [7.144, 0.725, 16.117], [2.891, 2.026, 21.67], [2.995, 3.691, 23.454]]}, "run_times": ["melt and quench of 2 cells with the learned potential PET-MAD, 64 runs (192 atoms): 3,184 to 7,906 s each on 4 vCPUs (AMD EPYC, Intel Xeon).", "r²SCAN relaxation, 128 runs (192 atoms): 1,016 to 10,690 s each on 16 vCPUs (AMD EPYC, Intel Xeon).", "HSE06 single point, 4 runs (192 atoms): 844 to 1,442 s each on 16 vCPUs (AMD EPYC)."]}